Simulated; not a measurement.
{"formula": "YSc2Ni9", "space_group": "R-3m", "property": "electric field gradients and quadrupole couplings", "method": {"name": "r²SCAN", "program": "our DFT code", "known_error": "In our tests on 74 crystals, none a known magnet or with a U, 83 quadrupole couplings lay typically 10% from the measured ones, but small ones can be far off, and in four salts with nearly degenerate d orbitals Fe's Mössbauer splittings were mostly 1.6 to 3 times too large."}, "notes": ["The gradients are for atoms at rest. Vzz is the tensor's principal value of largest size. A coupling is the size of eQVzz/h, for the isotope's tabulated quadrupole moment Q (Stone, IAEA, INDC(NDS)-0833, 2021). A site's number counts its element's sites in the structure's order.", "The gradients are those of the magnetic state, whose order, uneven filling of the orbitals or slight distortion can give a site a gradient or an asymmetry that the structure's symmetry forbids. Where it makes a site's atoms differ, the largest is given. An NQR line leaves out the hyperfine field of that order, which would split it."], "caution": "Some of these results are doubtful; see the notes after them.", "structure": {"cell": {"a": 4.837, "c": 23.559}, "sites": [["Y", "3a", 0, 0, 0], ["Sc", "6c", 0, 0, 0.141], ["Ni", "3b", 0, 0, 0.5], ["Ni", "6c", 0, 0, 0.3336], ["Ni", "18h", 0.165, 0.835, 0.249]], "relaxed_in": "r²SCAN", "starting_structure": "a calculated one from the Alexandria database"}, "values": {"sites": {"Y": {"Vzz_1e21_V_per_m2": 6.35, "asymmetry": 0.0}, "Sc": {"Vzz_1e21_V_per_m2": 0.41, "asymmetry": 0.0, "Vzz_axis": "along c", "isotope": "45Sc", "quadrupole_coupling_size_MHz": 2.19, "highest_NQR_line_MHz": 0.47}, "Ni1": {"Vzz_1e21_V_per_m2": -2.01, "asymmetry": 0.0, "isotope": "61Ni", "quadrupole_coupling_size_MHz": 7.89, "highest_NQR_line_MHz": 3.94}, "Ni2": {"Vzz_1e21_V_per_m2": 0.29, "asymmetry": 0.0, "isotope": "61Ni", "quadrupole_coupling_size_MHz": 1.16, "highest_NQR_line_MHz": 0.578}, "Ni3": {"Vzz_1e21_V_per_m2": -2.97, "asymmetry": 0.38, "isotope": "61Ni", "quadrupole_coupling_size_MHz": 11.6, "highest_NQR_line_MHz": 5.96}}}, "ground_state": {"method": "r²SCAN", "program": "our DFT code", "energy_above_hull_meV_per_atom": 0, "magnetic_order": "ferromagnetic"}, "notes_on_the_results": {"notes": ["The gradient at Ni1, Ni2 and Ni3 is less sure than the known error says. In our repeats of gradients over 0.3 × 10²¹ V/m² that passed our other checks, our DFT code's and VASP's sizes differed by over a quarter at 17 of 48 sites of Ni and 12 of 44 of Ir, against 4% of all others.", "At Y, Ni1, Ni2 and Ni3, a coarser mesh of k-points may change the gradient by up to a quarter, or by 0.04 × 10²¹ V/m² where it is small.", "The remaining notes are on the crystal's structure and ground state.", "DFT often gives a metal weak moments that the real one lacks, so this one's may not be real."]}, "run_times": {"this_property": ["Our DFT code, r²SCAN single point with electric field gradients, 2 runs (12 atoms, spin-polarised): 33 s (500 k-points) and 63 s (1,323 k-points) on 16 vCPUs (AMD EPYC)."]}}